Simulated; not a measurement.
{"formula": "RbMnPuCl6", "space_group": "P-31c", "property": "altermagnetism and spin splitting", "method": {"name": "r²SCAN+U (U = 1.7 eV on Mn and 1 eV on Pu)", "program": "dft", "known_error": "Its classing of a given order agreed with a second analysis for all 137 antiferromagnets in our tests, so it is as sure as the calculated order and structure."}, "notes": ["The values leave out spin–orbit coupling.", "The remaining notes are on the crystal's structure and ground state.", "The moments on plutonium are the spins alone, without the orbital moment, which opposes the spin and is usually as large or larger. The real moments on plutonium, and their order, may be quite different, or they may vanish. With five 5f electrons plutonium's real moment is about 1 μB at most, and with six it is zero, so a larger spin here doesn't mean a larger real moment.", "In our tests on five chlorides and bromides, the gap in r²SCAN with a U was up to 1.5 eV too narrow.", "With spin–orbit coupling a gap in r²SCAN+U is usually too narrow, so it needn't be nearer the real one than the gap without.", "r²SCAN+U can choose the wrong magnetic order, or give one to a crystal that really has none."], "caution": "The crystal's structure or ground state is in some doubt; see the notes after the results.", "values": {"is_altermagnet": false, "largest_spin_moment_within_a_sphere_μB": 4.71}, "structure": {"cell": {"a": 6.913, "c": 14.297}, "sites": [["Rb", "2b", 0, 0, 0], ["Mn", "2c", "1/3", "2/3", 0.25], ["Pu", "2d", "2/3", "1/3", 0.25], ["Cl", "12i", 0.0195, 0.3796, 0.1459]], "relaxed_in": "r²SCAN+U (U = 1.7 eV on Mn and 1 eV on Pu)", "starting_structure": "a calculated one from the Alexandria database"}, "ground_state": {"method": "r²SCAN+U", "program": "dft", "energy_above_hull_meV_per_atom": 22, "magnetic_order": "antiferromagnetic"}, "notes_on_the_results": {"notes": ["In the calculated order, spins are opposed in all of the Mn–Pu pairs at 3.99 Å. The real crystal's pattern can be another.", "It isn't an altermagnet, since an inversion takes one spin's atoms to the other's, which makes the two spins' bands the same at every k-point. None of the orders that were searched is one.", "The remaining notes are on the crystal's structure and ground state.", "An order of the f orbitals shifts atoms by up to 0.02 Å, which is averaged out in the structure that is given."]}}